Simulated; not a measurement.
{"formula": "Cu7Ag", "space_group": "Fmmm", "property": "optical response and colour of a metal", "method": {"name": "r²SCAN", "program": "dft", "known_error": "In our tests on 21 metals, its reflectance near 633 nm missed the measured one by 4 percentage points in the median, but by 19 to 28 in copper, TiN and AuAl₂, and in an earlier test by 38 in VN."}, "notes": ["The spectrum is that of independent particles, without local fields or spin–orbit coupling. The free electrons' damping isn't calculated, but taken as 0.1 eV. The transitions between bands are smeared by 0.1 eV, and their lifetimes, which would smooth peaks and dips, are left out.", "A reflectance is a flat surface's at normal incidence, and the colour is that of its mirror reflection in daylight. They and ε are means over polarisations. The film is free-standing and has that mean ε, and the sunlight is AM1.5G. The sphere is far smaller than the wavelength, and a value for a range is a mean over photon energy.", "r²SCAN puts the filled d bands of Cu too high, so any transitions from them begin too low, in a true metal by some tenths of an eV.", "The lowest plasmon is taken as the first energy at which ε₁ rises through zero with an ε₂ under 2, or under 5 if that zero is sharp."], "structure": {"cell": {"a": 5.172, "b": 7.283, "c": 10.367}, "sites": [["Cu", "4a", 0, 0, 0], ["Cu", "8i", 0, 0, 0.2437], ["Cu", "16j", 0.25, 0.25, 0.1302], ["Ag", "4b", 0, 0, 0.5]], "relaxed_in": "r²SCAN", "starting_structure": "a calculated one from the Open Quantum Materials Database"}, "values": {"unscreened_plasma_energy_of_free_electrons_eV": 8.79, "least_unscreened_plasma_energy_over_polarisations_eV": 8.64, "polarisation_of_plasmon_and_onset": "none, as they are those of the mean ε", "lowest_plasmon_eV": null, "interband_onset_eV": null, "reflectance_percent": {"450 nm": 57, "550 nm": 66, "633 nm": 72, "650 nm": 74}, "permittivity_at_633_nm": {"ε1": -10, "ε2": 7.7}, "interband_ε2": {"0.5 eV": 8.2, "0.75 eV": 2.5, "1 eV": 1.1, "1.25 eV": 0.58, "1.5 eV": 0.38, "2 eV": 7.0, "3 eV": 6.4, "5 eV": 6.4}, "plasmonic_quality_−ε1/ε2_at_633_nm": 1.3, "colour_CIELAB": {"L*": 85, "a*": 1, "b*": 9, "C*": 9}, "sunlight_absorbed_by_an_opaque_piece_percent": 19, "daylight_through_a_10_nm_film_percent": 41, "width_of_hyperbolic_range_eV": 0.0, "absorption_of_a_small_sphere_in_water_um2_per_um3": {"400 to 700 nm": 29, "700 to 1350 nm": 1.0}, "mean_interband_ε2_from_800_to_2500_nm": 1.8}, "ground_state": {"method": "r²SCAN", "program": "dft", "energy_above_hull_meV_per_atom": 60, "magnetic_order": "none"}, "notes_on_the_results": {"notes": ["The free electrons' plasma energy is 8.79 eV (8.8 along a, 9.0 along b and 8.6 along c). The mean ε₁ first rises through zero at 9.37 eV, but with an ε₂ of 2.0 that is too damped to count as a plasmon. With such a loss a zero counts only if its width is under a fifth of its energy, and this one's width is more than that energy. The mean ε has no plasmon up to 21 eV.", "Up to 8 eV, the mean ε₂ of the transitions between bands has local peaks of 7.4 at 2.2 eV and 7.2 at 4.7 eV. It is already over 1 at 0.3 eV, the lowest energy that is looked at, so no onset is given. But it falls under 1 higher up. Counting only energies below 5 eV, it stays there longest from 1.04 eV, and that stretch ends at 1.65 eV.", "Between 0.5 and 5 eV, a small sphere of it in water absorbs with its most prominent peak at 3.88 eV, where its cross-section for each volume is 68 μm² per μm³ and ε is −1.6 + 5.3i. The sphere's plasmon needs ε₁ near −3.5 and a small ε₂.", "The remaining notes are on the crystal's structure and ground state.", "Another structure of this formula, one from OQMD in space group Pmmm, lies 10 meV per atom below the crystal."]}, "run_times": {"this_property": ["r²SCAN single point with independent-particle optics (8 atoms, 576 k-points, 288-point k-mesh for the optics, 110 bands, k·p interpolation between the k-points): 1.9 min on 4 vCPUs (AMD EPYC)."]}}